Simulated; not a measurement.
{"title": "Br₂ replacing H on (*Ge)(*GeH)₂GeH, on Ge(110), with one H on each top Ge atom", "sort": "exchange of an end group", "process": "chemical etching, by neutral molecules or atoms in a vacuum, with no ions, light or solvent", "equation": "(*Ge)(*GeH)₂GeH + Br₂(g) → (*Ge)(*GeH)₂GeBr + HBr(g)", "notation": "A star marks an atom that is bound to the rest of the solid, a dot a dangling bond, and (g) one molecule or atom in the gas.", "surface": "Ge(110), with one H on each top Ge atom.", "molecules": ["Br₂, bromine"], "series": [{"series": "A molecule breaks one of a surface atom's bonds (the proton's relay: none; the surface: Ge(110), with one H on each top Ge atom; the site: 1; the bond: to H; the atom's end groups: H; the atom's bonds to the solid: 3)", "what_changes": "the etchant", "here": "Br₂"}, {"series": "A molecule breaks one of a surface atom's bonds (the etchant: Br₂; the proton's relay: none; the atom's end groups: H; the atom's bonds to the solid: 3; the kind of bond: an end group's)", "what_changes": "the surface and its site", "here": "Ge(110), with one H on each top Ge atom; site 1; (*Ge)(*GeH)₂GeH; bond to H"}], "method": {"slab": "The slab was cut from the bulk crystal, with 5 atomic layers and an H-capped back. The lowest layer and its H are held. For this record DFT relaxed all but the 24 held atoms of the slab's 84 (Ge₆₀H₂₄), in a periodic cell of 12.00 by 11.31 Å at 90° (1.36 nm²) that is 27.5 Å high. The cell's sides and the held atoms' places were set beforehand, with our DFT code, another plane-wave PAW code.", "dft": "Plane-wave PAW DFT in VASP 6.6.1, with a cutoff of 500 eV, a 2×2 mesh of k-points shifted from Γ by 0.5 and 0.5 of a step, Gaussian smearing of 0.01 eV and a dipole correction. Each gas is one molecule in a box, at the same cutoff. The PAW datasets are VASP's Br_GW, Ge_GW, Ge_d and H_GW, whose projectors are applied in real space on slabs. Of an element's two, the one with the d shell as valence is for its atoms in the bonds that the search named, those that leave, those bound to N, O or F before the step, and a gas's. Structures were converged on r²SCAN+rVV10's own forces, to 0.03 eV/Å unless a doubt says otherwise, by our optimiser, in which a learned potential only chooses the next point. Each energy is then a single point from a fresh start, with its total moment held at a whole number. Where a closed shell on a slab had orbitals that polarise easily, or a narrow gap, a start with opposed moments was tried too, and a triplet if that won, if the gap was narrow or, in r²SCAN+rVV10, if one atom had filled and empty levels close together. A molecule with a small gap was tried at other total moments. Other methods began from r²SCAN+rVV10's moments, and on a slab kept an open shell's total. The lowest state is given, and that search can miss a lower one. The values in HSE06-D3(BJ), rev-vdW-DF2 and RPBE are such single points on r²SCAN+rVV10's structures, and not those methods' own minima or saddles. RPBE has no dispersion term, so can put a state that dispersion binds, as it does a large adsorbed molecule, far too high. Short launches in RPBE start each run, seed its spins, and print the charges of r²SCAN+rVV10's orbitals, which they then hold still. Their energies and forces, of which VASP can warn, aren't used. HSE06's exact exchange is on VASP's coarser grid (PRECFOCK = Fast), which by an estimate puts about 1% of such cases off by 0.02 to 0.05 eV, or over 10% of a small value.", "search": "Paths were searched with the potential PET-MAD (PET-MAD-S 1.6, learned from r²SCAN without spin), with D3(BJ) added. From 1 choice of reacting atoms it relaxed 80 poses with the bonds half made, tried to climb from 16 of them to saddles, and drove the bonds from 26 other starts, and found 0 paths. 2 of the lowest paths were then tried in DFT. A path, or another reaction altogether, may exist. Beside those counts, a second search from 35 new starts, with another learned potential, offered DFT two further paths. Paths that begin after some other reaction were refused. That was so for 10 of the first search's tries, so another reaction may come first. The lowest product was also sought by a second search, from new starts. In a further try DFT led the etchant to the bond along 2 open lines, which PET-MAD had helped to choose. On a line, one of the etchant's atoms was held near points 0.2 Å apart while the rest relaxed roughly, and was then let go. Saddles were sought freely from the humps of any line that ended as asked. Of 2 starts, none gave the step's new bonds with no other change, and none took the etchant to another atom or bond.", "zero_point_terms": "They are harmonic, from the vibrations of 9 atoms at and around the reacting bonds, with all the others held. DFT's are from central differences of 0.03 Å, which soften the turning of an X–H, so that a free H₂'s or HF's reads up to about 200i cm⁻¹. "}, "known_errors": ["Where 17 saddles from the same search were set against experiments, mostly for small molecules on silicon and metals, r²SCAN+rVV10's energy from the gas was off by 0.38 eV on average (70% of their mean size), and too low in 16. Against seven measured activation energies of eliminations from silanes, halodisilanes and germanes in the gas, r²SCAN+rVV10 with zero-point terms was off by 0.18 eV on average (8%), and missed our mark on the changes between like reactions (0.28 eV off, or about 100% of their mean size). On those molecules ωB97M-V (7%) and CCSD(T) (5%) met our marks. The highest step of one atom's removal didn't predict the measured activation energies of eight whole etches of Si and SiO₂, and missed our mark. Three of those, all by halogens or their atoms, had a stage for which no path to a stable product was found, and the other five were off by 0.8 eV on average (about 80%). These checks, and any counts of repeated searches, are from calculations in our DFT code, another code. The quickest 26 of 28 steps that were searched afresh in both codes had the same sort of outcome, though in one a search found only a part of the path. Their r²SCAN+rVV10 barriers and other energies differed by a mean 0.018 eV (under 2%), and by at most 0.05 eV but for two reaction energies (0.13 and 0.28 eV), whose searches probably found different products. The other 2 weren't compared.", "In a random 44 steps with a whole barrier, a harder search from another seed moved that by a mean 0.04 eV (3%), and lowered no highest saddle by over 0.05 eV, but in two it found only a barrier 0.3 or 0.5 eV (5 or 48%) higher. Of eight with a partial or stray path, it lowered one by 1.05 eV (75% of those barriers' mean). Of 11 with no barrier, it gave a saddle in one. ", "Energies are electronic ones, extrapolated to no smearing, with no zero-point, thermal or entropy terms and no spin–orbit coupling. They hold for this slab and coverage, and the slab's size wasn't varied for this case."], "doubts": ["In this step both of the molecule's halves form new bonds. A step in which one atom is taken and the rest escapes as a radical wasn't searched, and may be easier."], "reacting_bonds": {"mechanism_searched": "The reacting Ge atom gains Br, and the H atom from which it parts gains Br.", "where_the_product's_search_began": "directly", "bonds_to_form": ["Ge49–Br85", "H73–Br86"], "bonds_to_break": ["Br85–Br86", "Ge49–H73"]}, "outcome": "No path for this step was found, so the barrier is unknown. The search ended thus: “The search hadn't ended after 276 DFT calculations.” The product is the lowest that a separate search with the potential found, relaxed by DFT.", "values": [{"quantity": "barrier", "definition": "No path was found.", "eV": null}, {"quantity": "adsorption energy", "definition": "The energy of the adsorbed complex less that of the reactants apart. It's negative where the gas binds, before it reacts. Only places near the reacting sites were searched.", "eV": {"r²SCAN+rVV10": -0.37, "HSE06-D3(BJ)": -0.39, "rev-vdW-DF2": -0.42, "RPBE": -0.03}, "agreement": "The slab's 3 methods with dispersion agree on the sign, and span 0.05 eV, or 14% of r²SCAN+rVV10's value.", "zero_point_term_to_add_eV": {"r²SCAN+rVV10": 0.01}}, {"quantity": "reaction energy", "definition": "The energy of the products apart less that of the reactants apart. It's negative where the step releases energy.", "eV": {"r²SCAN+rVV10": -1.97, "HSE06-D3(BJ)": -2.0, "rev-vdW-DF2": -1.82, "RPBE": -1.57}, "agreement": "The slab's 3 methods with dispersion agree on the sign, and span 0.18 eV, or 9% of r²SCAN+rVV10's value. RPBE, without dispersion, has the same sign as r²SCAN+rVV10.", "zero_point_term_to_add_eV": {"r²SCAN+rVV10": -0.03}}], "states": {"about": "All of these are r²SCAN+rVV10's, unless a key names another method. An atom's number is its place in the cell, and a bonded neighbour is any atom within about 1.3 times the sum of the covalent radii, which at a saddle can be a mere contact. Energies count from the surface before the step, with any arriving gas far away. Stiff vibrations are the harmonic ones above 1300 cm⁻¹, of the atoms around the reacting bonds alone. A slab's gap and edges are those of the whole thin slab at its k-points, surface states and underside included, so they aren't the material's own. Those points omit Γ, so they can overstate even the slab's gap, and serve only to compare states. Where a molecule has no bound empty level, its LUMO is a state of its box. The dipole is the whole cell's, and is positive where its positive end is on top. Bader's charges are left out where their basins were doubtful, and on a slab with covalent bonds between like atoms, where their signs can mislead. Hirshfeld's are on another scale, and are usually several times smaller. ", "in_order": [{"state": "the surface before the step", "is": "a minimum", "lengths_Å": {"Ge49–H73": 1.54}, "stiff_vibrations_per_cm": [2040, 2063, 2066], "bonded_neighbours_Å": {"Ge49": "H73 1.54, Ge57 2.43, Ge55 2.43, Ge45 2.44", "H73": "Ge49 1.54"}, "hirshfeld_charges_e": {"Ge49": 0.06, "H73": -0.06}, "gap_eV": {"r²SCAN+rVV10": 2.13, "HSE06-D3(BJ)": 2.47}, "band_edges_from_the_vacuum_eV": {"r²SCAN+rVV10": {"highest_filled": -4.97, "lowest_empty": -2.84}, "HSE06-D3(BJ)": {"highest_filled": -5.15, "lowest_empty": -2.68}}, "dipole_e_Å": -0.01}, {"state": "the arriving gas", "is": "a molecule of Br₂", "lengths_Å": {"Br85–Br86": 2.29}, "bonded_neighbours_Å": {"Br85": "Br86 2.29", "Br86": "Br85 2.29"}, "hirshfeld_charges_e": {"Br85": 0.0, "Br86": 0.0}, "homo_lumo_gap_eV": {"r²SCAN+rVV10": 2.64, "HSE06-D3(BJ)": 3.7}}, {"state": "the adsorbed complex", "is": "a minimum off the path, the lowest that was found with the gas whole, which may lie at another site", "energy_eV": -0.37, "lengths_Å": {"Br85–Br86": 2.38, "Br86–H82": 1.99, "Br86–Ge58": 3.29}, "stiff_vibrations_per_cm": [2068, 2070, 2073], "bonded_neighbours_Å": {"Ge58": "H82 1.61, Ge52 2.43, Ge50 2.43, Ge39 2.44", "H82": "Ge58 1.61", "Br85": "Br86 2.38", "Br86": "Br85 2.38"}, "hirshfeld_charges_e": {"Ge58": 0.06, "H82": -0.06, "Br85": -0.11, "Br86": 0.03}, "gap_eV": {"r²SCAN+rVV10": 1.21, "HSE06-D3(BJ)": 1.65}, "dipole_e_Å": -0.46}, {"state": "the surface after the step", "is": "a minimum", "lengths_Å": {"Ge49–Br85": 2.36}, "stiff_vibrations_per_cm": [2072, 2075], "bonded_neighbours_Å": {"Ge49": "Br85 2.36, Ge55 2.43, Ge57 2.43, Ge45 2.45", "Br85": "Ge49 2.36"}, "hirshfeld_charges_e": {"Ge49": 0.09, "Br85": -0.11}, "gap_eV": {"r²SCAN+rVV10": 2.11, "HSE06-D3(BJ)": 2.46}, "band_edges_from_the_vacuum_eV": {"r²SCAN+rVV10": {"highest_filled": -5.2, "lowest_empty": -3.09}, "HSE06-D3(BJ)": {"highest_filled": -5.38, "lowest_empty": -2.93}}, "dipole_e_Å": -0.19}, {"state": "the leaving gas", "is": "a molecule of HBr", "lengths_Å": {"H73–Br86": 1.42}, "stiff_vibrations_per_cm": [2649], "bonded_neighbours_Å": {"H73": "Br86 1.42", "Br86": "H73 1.42"}, "hirshfeld_charges_e": {"H73": 0.09, "Br86": -0.09}, "homo_lumo_gap_eV": {"r²SCAN+rVV10": 6.78, "HSE06-D3(BJ)": 7.31}}]}, "structures": {"about": "Positions in Å of the reacting groups and the atoms that hold them, with the vacuum along +z. The minima and saddles are r²SCAN+rVV10's. The slab is periodic in its plane, so two bonded atoms may be printed a cell apart.", "the surface before the step": "Ge45 6.00 0.00 13.23; Ge49 6.00 1.42 15.21; Ge55 4.00 2.80 15.21; Ge57 8.00 2.81 15.21; H73 6.00 0.52 16.46", "the surface after the step": "Ge45 6.00 -0.03 13.24; Ge49 6.00 1.50 15.14; Ge55 3.98 2.84 15.20; Ge57 8.03 2.85 15.20; Br85 6.01 0.24 17.14"}, "run_times": ["search for the step's paths with the learned potential PET-MAD and D3(BJ), 2 runs (86 atoms): 1,189 to 5,023 s each on 16 vCPUs (AMD EPYC).", "starts for a second search with the learned potential PET-MAD and D3(BJ), 2 runs (86 atoms): 178 to 268 s each on 8 vCPUs (AMD EPYC, Intel Xeon).", "searches for saddles and their ends with a learned potential, and not DFT, 2 runs (86 atoms): 32 to 216 s each on one shared H100.", "single points on a second search's paths with the learned potential PET-MAD and D3(BJ), 2 runs (86 atoms): 34 to 88 s each on 4 vCPUs (AMD EPYC).", "r²SCAN+rVV10 relaxation in VASP, with the learned potential PET-MAD choosing the steps, 10 runs (84 to 86 atoms): 474 to 5,412 s each on 32 vCPUs (AMD EPYC, Intel Xeon).", "r²SCAN+rVV10 single point in VASP, after a rough start in RPBE, 10 runs (84 to 86 atoms): 297 to 516 s each on 32 vCPUs (AMD EPYC, Intel Xeon).", "r²SCAN+rVV10 relaxation of a molecule in VASP, with the learned potential PET-MAD choosing the steps, 2 runs (2 atoms): 71 to 223 s each on 8 vCPUs (AMD EPYC, Intel Xeon).", "r²SCAN+rVV10 single point of a molecule in VASP, after a rough start in RPBE, 2 runs (2 atoms): 87 to 199 s each on 8 vCPUs (AMD EPYC, Intel Xeon).", "r²SCAN+rVV10 search for saddles and their ends in VASP, with the learned potential PET-MAD choosing the steps, 2 runs (86 atoms): 62,058 to 86,618 s each on 32 vCPUs (AMD EPYC).", "search for the lowest product with the learned potential PET-MAD and D3(BJ), 2 runs (86 atoms): 103 to 265 s each on 16 vCPUs (AMD EPYC, Intel Xeon).", "first guesses at the step's saddles with the learned potential PET-MAD and D3(BJ) (86 atoms): 119 s on 16 vCPUs (Intel Xeon).", "relaxations with a learned potential, and not DFT (84 atoms): 8 s on one shared H100.", "checks of the proposed structures with the learned potential PET-MAD and D3(BJ) (86 atoms): 17 s on 8 vCPUs (AMD EPYC).", "rev-vdW-DF2 single point of a molecule in VASP, after a rough start in RPBE, 2 runs (2 atoms): 41 to 129 s each on 8 vCPUs (AMD EPYC, Intel Xeon).", "RPBE single point of a molecule in VASP, after a rough start in RPBE, 2 runs (2 atoms): 17 to 41 s each on 8 vCPUs (AMD EPYC).", "HSE06-D3(BJ) single point of a molecule in VASP, after a rough start in RPBE, 2 runs (2 atoms): 22 to 54 s each on 8 vCPUs (AMD EPYC, Intel Xeon).", "rev-vdW-DF2 single point in VASP, after a rough start in RPBE, 5 runs (84 to 86 atoms): 277 to 793 s each on 16 vCPUs (AMD EPYC, Intel Xeon).", "RPBE single point in VASP, after a rough start in RPBE, 5 runs (84 to 86 atoms): 170 to 249 s each on 16 vCPUs (AMD EPYC, Intel Xeon).", "HSE06-D3(BJ) single point in VASP, after a rough start in RPBE, 5 runs (84 to 86 atoms): 769 to 1,663 s each on 32 vCPUs (AMD EPYC, Intel Xeon).", "r²SCAN+rVV10 force constants by finite differences in VASP, 5 runs (84 to 86 atoms): 3,184 to 8,719 s each on 32 vCPUs (AMD EPYC, Intel Xeon).", "r²SCAN+rVV10 force constants by finite differences in VASP, 2 runs (2 atoms): 281 to 302 s each on 8 vCPUs (AMD EPYC).", "search for open lines to the bond with the learned potential PET-MAD and D3(BJ) (86 atoms): 262 s on 16 vCPUs (Intel Xeon).", "r²SCAN+rVV10 search for a direct attack in VASP, with the learned potential PET-MAD choosing the steps, 2 runs (86 atoms): 1,869 to 2,252 s each on 32 vCPUs (AMD EPYC, Intel Xeon)."]}